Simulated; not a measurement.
{"formula": "SrCa2PN", "space_group": "P4/mmm", "property": "elastic stiffness", "method": {"name": "r²SCAN, from the stresses under strains of about 1% with the atoms relaxed, at 0 K", "program": "dft", "known_error": "In our tests of r²SCAN on semiconductors and insulators without moments, the bulk modulus was typically 6% from the measured one (167 crystals), and the shear modulus 4%, mostly too high (57)."}, "notes": ["The constants are the independent ones, in Voigt's notation, with x along a and y in the plane of a and b.", "The first three moduli are a polycrystal's, as Hill's means of Reuss's and Voigt's bounds, and they give the sound speeds and the Debye temperature. The hydrostatic bulk modulus is a single crystal's, in the limit of zero pressure. The minimum conductivity is Cahill's estimate of what vibrations alone would carry in the same solid fully disordered, at high temperature, and isn't the crystal's.", "An elastically stable crystal can still have unstable vibrations."], "values": {"bulk_modulus_GPa": 62.9, "shear_modulus_GPa": 51.7, "young_modulus_GPa": 122, "poisson_ratio": 0.18, "elastically_stable": true, "elastic_constants_GPa": {"C11": 149, "C12": 28.2, "C13": 17.4, "C33": 143, "C44": 41.2, "C66": 55.1}, "density_g_per_cm3": 3.15, "hydrostatic_bulk_modulus_GPa": 62.8, "bulk_modulus_bounds_GPa": [62.8, 63.0], "shear_modulus_bounds_GPa": [50.8, 52.7], "universal_anisotropy_index": 0.19, "bulk_over_shear_modulus": 1.22, "young_moduli_along_x_y_z_GPa": [142, 142, 140], "linear_compressibilities_along_x_y_z_per_TPa": [5.08, 5.08, 5.75], "longitudinal_sound_speed_km_per_s": 6.47, "transverse_sound_speed_km_per_s": 4.06, "mean_sound_speed_km_per_s": 4.47, "debye_temperature_K": 471, "minimum_lattice_thermal_conductivity_W_per_m_K": 1.0}, "structure": {"cell": {"a": 4.726, "c": 5.028}, "sites": [["Sr", "1a", 0, 0, 0], ["Ca", "2e", 0, 0.5, 0.5], ["P", "1c", 0.5, 0.5, 0], ["N", "1b", 0, 0, 0.5]], "relaxed_in": "r²SCAN", "starting_structure": "a calculated one from the Alexandria database"}, "ground_state": {"method": "r²SCAN", "program": "dft", "energy_above_hull_meV_per_atom": 57, "magnetic_order": "none"}, "notes_on_the_results": {"notes": ["The remaining notes are on the crystal's structure and ground state.", "At its size, the gap in r²SCAN is typically 20 to 40% too narrow, by our tests, and can be under half the real one."]}, "run_times": {"this_property": ["r²SCAN relaxation in a fixed cell for the elastic constants, 2 runs (5 atoms, 432 k-points, 1 step): 8 s each on 16 vCPUs (AMD EPYC).", "r²SCAN relaxation in a fixed cell for the elastic constants, 2 runs (5 atoms, 432 k-points, 1 step): 13 s each on 4 vCPUs (AMD EPYC).", "Together these used 6.0 vCPU-minutes."]}}